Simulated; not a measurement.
{"formula": "Ti2CoNi", "space_group": "Amm2", "property": "electric field gradients and quadrupole couplings", "method": {"name": "r²SCAN", "program": "our DFT code", "known_error": "In our tests on 74 crystals, none a known magnet or with a U, 83 quadrupole couplings lay typically 10% from the measured ones, but small ones can be far off, and in four salts with nearly degenerate d orbitals Fe's Mössbauer splittings were mostly 1.6 to 3 times too large."}, "notes": ["The gradients are for atoms at rest. Vzz is the tensor's principal value of largest size. A coupling is the size of eQVzz/h, for the isotope's tabulated quadrupole moment Q (Stone, IAEA, INDC(NDS)-0833, 2021). A site's number counts its element's sites in the structure's order.", "The gradient at Ni is less sure than the known error says. In our repeats of gradients over 0.3 × 10²¹ V/m² that passed our other checks, our DFT code's and VASP's sizes differed by over a quarter at 17 of 48 sites of Ni and 12 of 44 of Ir, against 4% of all others.", "The gradients are those of the magnetic state, whose order, uneven filling of the orbitals or slight distortion can give a site a gradient or an asymmetry that the structure's symmetry forbids. Where it makes a site's atoms differ, the largest is given. An NQR line leaves out the hyperfine field of that order, which would split it.", "The remaining notes are on the crystal's structure and ground state.", "r²SCAN puts the magnetic metals Cr, Fe and Co too low in energy beside many of their compounds, so one that has been made can seem unstable, most of all where that element is among its competing phases."], "caution": "Some of these results are doubtful; see the notes after them.", "values": {"sites": {"Ti1": {"Vzz_1e21_V_per_m2": 1.73, "asymmetry": 0.9, "isotope": "49Ti", "quadrupole_coupling_size_MHz": 10.3, "highest_NQR_line_MHz": 2.02}, "Ti2": {"Vzz_1e21_V_per_m2": 0.8, "asymmetry": 0.77, "isotope": "49Ti", "quadrupole_coupling_size_MHz": 4.76, "highest_NQR_line_MHz": 0.956}, "Co": {"Vzz_1e21_V_per_m2": 2.43, "asymmetry": 0.39, "Vzz_axis": "along b", "isotope": "59Co", "quadrupole_coupling_size_MHz": 24.6, "highest_NQR_line_MHz": 5.2}, "Ni": {"Vzz_1e21_V_per_m2": 2.81, "asymmetry": 0.11, "isotope": "61Ni", "quadrupole_coupling_size_MHz": 11.0, "highest_NQR_line_MHz": 5.51}}}, "structure": {"cell": {"a": 4.011, "b": 2.886, "c": 9.204}, "sites": [["Ti", "2a", 0, 0, 0], ["Ti", "2b", 0.5, 0, 0.2854], ["Co", "2a", 0, 0, 0.7314], ["Ni", "2b", 0.5, 0, 0.5568]], "relaxed_in": "r²SCAN", "starting_structure": "a guess, made by putting other elements into another crystal's structure, and relaxing or resizing it with learned potentials"}, "ground_state": {"method": "r²SCAN", "program": "our DFT code", "energy_above_hull_meV_per_atom": 85, "magnetic_order": "antiferromagnetic"}, "notes_on_the_results": {"notes": ["By Löwdin's projections, Co's d orbitals hold 7.93 electrons, and dxy + dx²−y² − (dxz + dyz)/2 − dz² is +0.03, with z along the axis of Vzz. These counts move charge from anions to cations, so they compare only between sites with like neighbours, and to about 0.03 electron. A positive imbalance makes Vzz more positive, but uneven p orbitals, which aren't counted, often outweigh it.", "At Ti1, Ti2 and Ni, a coarser mesh of k-points may change the gradient by up to a quarter, or by 0.04 × 10²¹ V/m² where it is small.", "Where the asymmetry is near 1, Vzz's sign and axis say little.", "The remaining notes are on the crystal's structure and ground state.", "Another structure of this formula, one from the Materials Project in space group P4/mmm, lies 46 meV per atom below the crystal.", "DFT often gives a metal weak moments that the real one lacks, so this one's may not be real."]}, "run_times": {"this_property": ["Our DFT code, r²SCAN single point with electric field gradients, 2 runs (8 atoms, spin-polarised): 1.9 min (2,187 k-points) and 3.4 min (3,600 k-points) on 16 vCPUs (AMD EPYC).", "Our DFT code, r²SCAN single point (8 atoms, 2,160 k-points, spin-polarised): 2.8 min on 16 vCPUs (AMD EPYC).", "Together these used 2.2 vCPU-hours."]}}